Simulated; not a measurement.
{"fragment": "CH3", "formula": "CH3", "covered_by": "I*, 6 in the cell, or 5.9 a nm²", "face": "Ru(0001)", "about": "Part of a network of reactions for the thermal atomic layer deposition of Ru on itself. The slab was cut from the crystal at rev-vdW-DF2's lattice (a = 2.711, c = 4.276 Å), and is 6.4 Å thick, with its lowest 50% of atoms held. In rev-vdW-DF2's tests of this slab with Cl, CO and an adatom, a finer k-mesh than the energies' moved an energy of adsorption by up to 0.01 eV (0.5%), a wider cell (where the site was the same) by 0.01 eV (0.6%), and more held layers by 0.07 eV (3.3%), where the percentages are of those energies' mean size.", "method": "Plane-wave PAW DFT in our DFT code. rev-vdW-DF2 made the structures and vibrations, from starts that learned potentials proposed, and r²SCAN+rVV10, optB88-vdW and RPBE are single points on those structures. optB88-vdW is close kin to rev-vdW-DF2, so their agreement shows little. RPBE has no dispersion, so it binds large fragments too weakly, to the slab and to each other. A star marks what is adsorbed. Energies are electronic, with no zero-point energy unless they say so. PET-MAD ran with D3 dispersion. The slab is Ru64, with its lowest 32 atoms held, in a cell of 1.02 nm² by 22.5 Å, with a dipole correction. Its k-mesh is 2×2 shifted for structures and 3×3 shifted for energies, which are extrapolated from a Gaussian smearing of 0.2 eV. Each energy had a search for lower electronic states. rev-vdW-DF2's also tested for a magnet, and the other methods have spin only where it found one. In a bond or a structure the slab's atoms are marked (s) and the layer's (l), and z is from the slab's highest atom under the layer alone. Atoms count as bonded within 1.22 times the sum of their covalent radii plus 0.1 Å, and hollows of different stacking aren't told apart. Wavenumbers are with the slab held still, so by the reduced mass the stretch of a bond to one of its atoms is too low, by up to about half where that atom is much the lighter. The layer is held still too, so the stretch of a heavy atom's bond to one of its light atoms can be several times too low. The layer's copies are spectators, and whatever the equation names is added to them. Every structure has that same count, which stay whole on the slab but are arranged anew, and its energy is taken against the layer alone, as its own search arranged it, which needn't be the lowest way. What is added can squeeze the spectators into the rest of a small cell, which can cost more than on a wide face at this coverage. Only a metal atom that is added, bare or in a complex, may bond to spectators, and not if one of its ligands is their like. Any other bond to one counts as another species, and so as another step. Whether such a layer would form, or last at a process's temperature, isn't tested here.", "the_layer_alone_in_rev-vdW-DF2": {"copies_by_their_bonds": {"I to 3 Ru": 6}}, "known_errors": ["Against 9 binding energies of H, O and small molecules on Ru, Rh and Ir, derived from measurements, the mean absolute error was 0.33 eV (29% of the mean size) in rev-vdW-DF2, 0.49 (43%) in r²SCAN+rVV10, 0.33 (29%) in optB88-vdW and 0.29 (25%) in RPBE. In rev-vdW-DF2, all of them were too strong. RPBE's error is mostly that of NH₃ and two alkanes, which it binds too weakly or not at all. In rev-vdW-DF2, 7 differences between them of over 0.2 eV (0.61 on average) were 25% off, and 100% had the right sign. So rev-vdW-DF2 missed our pass mark (0.2 eV and 25%, with differences under 50% off and 85% right in sign). Trends between faces are barely tested. No measured case had a halogen, a precursor or a large ligand, or was on Mo or a compound.", "That check is of clean faces. Among spectators only two values were checked, water's binding among O on Ru and CO's barrier to burning among O on Rh (with 0.44 of a layer, against the measured 0.5), and the mean absolute error was 0.18 eV (20% of the mean size) in rev-vdW-DF2, 0.33 (37%) in r²SCAN+rVV10, 0.18 (21%) in optB88-vdW and 0.27 (30%) in RPBE. These are too few for a pass.", "A lower arrangement may exist. A fragment that is no step's reactant has seldom had such a start.", "Of 161 random states and tops on covered faces, a search twice as long from another seed found one lower by over 0.1 eV for 29 (18%), by 1.12 eV at most, and only a higher one for 25. It found one for 1 of the 2 that had none.", "In 14 random cases with no spin in the narrower cells, VASP's r²SCAN+rVV10 gave the saddles' heights over their two ends within 0.008 eV of this program's on average (1.0% of their mean size), and 0.04 eV at worst."], "search": "The learned potential PET-MAD relaxed 56 starts, and then 32 changes to the lowest. Some were set aside, as it bonded to a spectator (8 starts). Another learned potential relaxed the lowest again. DFT relaxed 3 of the proposed structures.", "reaction": "CH3(g) → CH3*", "its_energy_eV": {"covered": {"rev-vdW-DF2": -2.07, "r²SCAN+rVV10": -1.99, "optB88-vdW": -2.04, "RPBE": -1.29, "range": "0.78 eV, 42% of their mean size (0.08 eV without RPBE)", "signs": "agree"}, "clean": {"rev-vdW-DF2": -2.48, "r²SCAN+rVV10": -2.46, "optB88-vdW": -2.33, "RPBE": -1.78}}, "rise_from_the_clean_face_eV": {"rev-vdW-DF2": 0.42, "r²SCAN+rVV10": 0.47, "optB88-vdW": 0.29, "RPBE": 0.49, "range": "0.20 eV, 48% of their mean size (0.18 eV without RPBE)", "signs": "agree"}, "in_rev-vdW-DF2": {"bonded": "C to 1 Ru", "bonded_on_the_clean_face": "C to 3 Ru", "bonds_to_the_slab_Å": {"C1–Ru(s)": [2.15]}, "own_bonds_Å": {"C1–H2": 1.1, "C1–H3": 1.1, "C1–H4": 1.1}, "bader_charge_e": -0.26, "bader_charges_e": {"C1": -0.23, "H2": -0.01, "H3": -0.01, "H4": -0.01}, "work_function_eV": {"the_layer_alone": 4.43, "with_it": 4.49}, "wavenumbers_cm-1": "144 186 188 420 653 655 1111 1376 1378 2948 3039 3041", "to_the_nearest_spectators_Å": ["H4–I(l) 3.02", "H2–I(l) 3.02", "H3–I(l) 3.02"], "structure_Å": "C1 0.00 0.00 2.17; H2 0.85 -0.59 2.53; H3 -0.94 -0.44 2.53; H4 0.09 1.03 2.53; Ru(s) 0.00 0.00 0.01; I(l) 1.02 3.89 2.25; I(l) 2.86 -2.83 2.25; I(l) -3.87 -1.07 2.25"}, "run_times": ["a search for a fragment's layers with the learned potential PET-MAD (74 atoms): 681 s on 16 vCPUs (AMD EPYC).", "anneals by molecular dynamics, and relaxations with a learned potential, and not DFT (70 atoms): 118 s on one shared H100.", "relaxations with a learned potential, and not DFT, 2 runs (70 to 74 atoms): 1 to 2 s each on one shared H100.", "rev-vdW-DF2 relaxation of a slab in our DFT code, 7 runs (70 to 74 atoms): 32 to 92 s each on 16 vCPUs (AMD EPYC, Intel Xeon).", "rev-vdW-DF2 single point on a slab in our DFT code, with a search for lower electronic states, 3 runs (70 to 74 atoms): 19 to 268 s each on 16 vCPUs (AMD EPYC).", "a search for a fragment's poses with the learned potential PET-MAD (68 atoms): 67 s on 16 vCPUs (AMD EPYC).", "a search for a fragment's poses among spectators with the learned potential PET-MAD (74 atoms): 173 s on 16 vCPUs (AMD EPYC).", "r²SCAN+rVV10 single point on a slab in our DFT code, with a search for lower electronic states, 2 runs (70 to 74 atoms): 115 to 175 s each on 16 vCPUs (AMD EPYC).", "optB88-vdW single point on a slab in our DFT code, with a search for lower electronic states, 2 runs (70 to 74 atoms): 55 to 110 s each on 16 vCPUs (AMD EPYC, Intel Xeon).", "RPBE single point on a slab in our DFT code, with a search for lower electronic states, 2 runs (70 to 74 atoms): 43 to 44 s each on 16 vCPUs (AMD EPYC).", "rev-vdW-DF2 force constants of an adsorbate by finite differences in our DFT code (74 atoms): 741 s on 16 vCPUs (Intel Xeon)."]}